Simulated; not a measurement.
{"formula": "AuZn5", "space_group": "Cm", "property": "Bader charges", "method": {"name": "r²SCAN, with Bader's analysis of the density", "program": "our DFT code", "known_error": "In our tests on over 100 crystals, our DFT code's and VASP's mean charges of an element differed by 0.01 e in the median, and by about 0.3 e at most, in perchlorates, where our DFT code's match a calculation with all the electrons."}, "notes": ["Sites are numbered by element in the order of the structure's list, and are given only where an element's atoms differ by 0.05 e or more.", "A Bader charge is not an oxidation state: in a salt it's usually smaller, and in an alloy it also counts how the atoms share the space.", "Our own script averages the atoms' charges, and gives any maximum of the density on a bond between two like atoms of a non-metal or metalloid to those atoms.", "Electrons between the atoms, as in an electride, count as an atom's unless the density has a maximum there.", "The values leave out spin–orbit coupling."], "caution": "The crystal's structure or ground state is in some doubt; see the notes after the results.", "structure": {"cell": {"a": 9.839, "b": 2.845, "c": 6.45, "beta": 102.65}, "sites": [["Au", "2a", 0, 0, 0], ["Zn", "2a", 0.0581, 0, 0.6081], ["Zn", "2a", 0.334, 0, 0.6674], ["Zn", "2a", 0.3925, 0, 0.288], ["Zn", "2a", 0.6723, 0, 0.3392], ["Zn", "2a", 0.723, 0, 0.9448]], "relaxed_in": "r²SCAN", "starting_structure": "a calculated one from the Alexandria database"}, "values": {"mean_charges_e": {"Au": -0.72, "Zn": 0.14}, "charges_of_unlike_sites_e": {"Zn1": 0.07, "Zn2": 0.13, "Zn3": 0.13, "Zn4": 0.13, "Zn5": 0.26}, "mean_basin_volumes_Å3": {"Au": 19.8, "Zn": 13.7}}, "ground_state": {"method": "r²SCAN", "program": "our DFT code", "energy_above_hull_meV_per_atom": 31, "magnetic_order": "none"}, "notes_on_the_results": {"notes": ["The remaining notes are on the crystal's structure and ground state.", "Another structure of this formula, one from Alexandria in space group P-62m, lies 29 meV per atom below the crystal."]}, "run_times": {"this_property": ["Our DFT code, r²SCAN single point with Bader charges (6 atoms, 960 k-points): 70 s on 4 vCPUs (Intel Xeon)."]}}